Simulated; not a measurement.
{"fragment": "SiCH2CHCH2", "formula": "SiC3H5", "face": "MnP-type RhSi(011)", "about": "Part of a network of reactions for the thermal atomic layer deposition of RhSi on itself. The slab was cut from the crystal at rev-vdW-DF2's lattice (a = 5.570, b = 3.107, c = 6.393 Å), and is 7.0 Å thick, with its lowest 50% of atoms held and Si outermost. In rev-vdW-DF2 it had the lowest surface energy of 38 endings of 9 low-index faces that aren't polar, each in its smallest cell, at chemical potentials midway between those of the film's equilibria with its two neighbouring solids. In rev-vdW-DF2's tests of this slab with Cl, CO and an adatom, a finer k-mesh than the energies' moved an energy of adsorption by up to 0.02 eV (1.2%), and more held layers by 0.05 eV (3.8%), where the percentages are of those energies' mean size. The film is taken to be this form of the crystal, though it may grow in another, or be amorphous.", "method": "Plane-wave PAW DFT. rev-vdW-DF2 made the structures and vibrations, from starts that learned potentials proposed, and r²SCAN+rVV10, optB88-vdW and RPBE are single points on those structures. optB88-vdW is close kin to rev-vdW-DF2, so their agreement shows little, and RPBE has no dispersion, so it binds large fragments too weakly. A star marks what is adsorbed. Each fragment is alone in its cell on a clean face, where a film that grows is crowded and rough. Energies are electronic, with no zero-point energy unless they say so. The slab is Rh48Si48, with its lowest 48 atoms held, in a cell of 1.58 nm² by 22.5 Å, with a dipole correction. Its k-mesh is 2×2 shifted for structures and 2×2 shifted for energies, which are extrapolated from a Gaussian smearing of 0.2 eV. Each energy had a search for lower electronic states. rev-vdW-DF2's also tested for a magnet, and the other methods have spin only where it found one. Free molecules and solids were relaxed in rev-vdW-DF2 too, in cells and meshes of their own, and each method has one cutoff for them and the slab. Atoms count as bonded within 1.22 times the sum of their covalent radii plus 0.1 Å, and hollows of different stacking aren't told apart. Wavenumbers are with the slab held still, so by the reduced mass the stretch of a bond to one of its atoms is too low, by up to about half where that atom is much the lighter.", "search": "The learned potential PET-MAD relaxed 112 starts, which were made by docking it at random sites. It then tried 64 changes to the lowest. Another learned potential relaxed 144 more starts. DFT relaxed 5 of the proposed structures.", "known_errors": ["Against 9 binding energies of H, O and small molecules on Ru, Rh and Ir, derived from measurements, the mean absolute error was 0.33 eV (29% of the mean size) in rev-vdW-DF2, 0.49 (43%) in r²SCAN+rVV10, 0.33 (29%) in optB88-vdW and 0.29 (25%) in RPBE. In rev-vdW-DF2, all of them were too strong. RPBE's error is mostly that of NH₃ and two alkanes, which it binds too weakly or not at all. In rev-vdW-DF2, 7 differences between them of over 0.2 eV (0.61 on average) were 25% off, and 100% had the right sign. So rev-vdW-DF2 missed our pass mark (0.2 eV and 25%, with differences under 50% off and 85% right in sign). Trends between faces are barely tested. No measured case had a halogen, a precursor or a large ligand, or was on Mo or a compound.", "A random 75 early fragments were searched again, about three times as hard and from another seed. In rev-vdW-DF2 that found a state over 0.1 eV lower (3% of a mean formation energy) in 6 of them, by at most 0.8 eV. The larger ones among them had had about 50 to 65 starts on PET-MAD, where later ones have 112."], "first_starts_that_became_something_else_on_PET-MAD": {"cyclo[CH(CH2)CH2Si]*": 7, "[CH2]1[CH]2[CH2][Si]12*": 6, "CH2CHCH2* + Si*": 3, "SiCH2CCH2* + H*": 1}, "formation_energy_eV": {"reaction": "3 CH4(g) + SiH4(g) → SiCH2CHCH2* + 5.5 H2(g)", "rev-vdW-DF2": 1.59, "r²SCAN+rVV10": 1.92, "optB88-vdW": 1.68, "RPBE": 2.65, "range": "1.06 eV, 54% of their mean size (0.33 eV without RPBE)", "signs": "agree"}, "in_rev-vdW-DF2": {"bonded": "C to 1 Si; Si to 3 Rh and 2 Si", "bonds_to_the_slab_Å": {"C1–Si(s)": [2.01], "Si9–Rh(s)": [2.45, 2.53, 2.69], "Si9–Si(s)": [2.53, 2.54]}, "own_bonds_Å": {"C1–H2": 1.1, "C1–H3": 1.1, "C1–C4": 1.44, "C4–H5": 1.09, "C4–C6": 1.41, "C6–H7": 1.1, "C6–H8": 1.09, "C6–Si9": 2.14}, "bader_charge_e": -0.01, "bader_charges_e": {"C1": -0.5, "H2": 0.05, "H3": 0.04, "C4": -0.01, "H5": 0.04, "C6": -0.33, "H7": 0.05, "H8": 0.05, "Si9": 0.62}, "work_function_eV": {"clean": 4.84, "with_it": 4.37}, "d_band_centre_of_the_bonded_atoms_when_clean_eV": -2.07, "largest_move_of_a_slab_atom_Å": 0.27, "poses_and_their_eV_above_it_on_the_structures_mesh": [["C to 1 Si; Si to 3 Rh and 2 Si", 0.0], ["C to 1 Si (×2); Si to 3 Rh and 3 Si", 0.08], ["C to 1 Si (×2); Si to 4 Rh and 2 Si", 0.13], ["C to 1 Si; Si to 2 Rh and 2 Si", 0.33], ["C to 1 Si; Si to 4 Rh and 2 Si", 0.38]], "structure_Å": "C1 0.00 0.00 2.28; H2 0.59 -0.90 2.50; H3 0.54 0.92 2.55; C4 -1.37 -0.06 2.73; H5 -1.84 -1.04 2.76; C6 -2.20 1.06 2.92; H7 -1.72 2.02 3.15; H8 -3.15 0.90 3.44; Si9 -2.88 1.51 0.94; Si(s) -0.09 0.04 0.27; Si(s) -3.06 1.93 -1.55; Rh(s) -2.39 -0.29 -0.66; Rh(s) -5.00 0.73 -0.52; Rh(s) -0.89 2.22 -0.46; Si(s) -4.77 3.03 0.19"}, "run_times": ["a search for a fragment's poses with the learned potential PET-MAD (105 atoms): 613 s on 16 vCPUs (AMD EPYC).", "relaxations with a learned potential, and not DFT (105 atoms): 10 s on one shared H100.", "rev-vdW-DF2 relaxation of a slab, 6 runs (96 to 105 atoms): 34 to 406 s each on 16 vCPUs (AMD EPYC, Intel Xeon).", "rev-vdW-DF2 single point on a slab, with a search for lower electronic states, 4 runs (96 to 105 atoms): 20 to 664 s each on 16 vCPUs (AMD EPYC, Intel Xeon).", "r²SCAN+rVV10 single point on a slab, with a search for lower electronic states, 2 runs (96 to 105 atoms): 98 to 154 s each on 16 vCPUs (AMD EPYC, Intel Xeon).", "optB88-vdW single point on a slab, with a search for lower electronic states, 2 runs (96 to 105 atoms): 34 to 51 s each on 16 vCPUs (AMD EPYC).", "RPBE single point on a slab, with a search for lower electronic states, 2 runs (96 to 105 atoms): 19 to 22 s each on 16 vCPUs (AMD EPYC).", "rev-vdW-DF2 force constants of an adsorbate by finite differences in the DFT code, 2 runs (105 atoms): 1,101 to 1,876 s each on 16 vCPUs (Intel Xeon)."]}